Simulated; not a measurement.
{"formula": "LaIrIn2Bi", "space_group": "P4/mmm", "property": "optical response and colour of a metal", "method": {"name": "r²SCAN+rVV10", "program": "dft", "known_error": "In our tests on 21 metals, its reflectance near 633 nm missed the measured one by 4 percentage points in the median, but by 19 to 28 in copper, TiN and AuAl₂, and in an earlier test by 38 in VN."}, "notes": ["The spectrum is that of independent particles, without local fields or spin–orbit coupling. The free electrons' damping isn't calculated, but taken as 0.1 eV. The transitions between bands are smeared by 0.1 eV, and their lifetimes, which would smooth peaks and dips, are left out.", "A reflectance is a flat surface's at normal incidence, and the colour is that of its mirror reflection in daylight. They and ε are means over polarisations. The film is free-standing and has that mean ε, and the sunlight is AM1.5G. The sphere is far smaller than the wavelength, and a value for a range is a mean over photon energy.", "r²SCAN+rVV10 misplaces the f levels of La, so the transitions from or to them are unreliable.", "The lowest plasmon is taken as the first energy at which ε₁ rises through zero with an ε₂ under 2, or under 5 if that zero is sharp. The strongest peak of energy loss can lie far higher. Over 8 eV ε₁ often grazes zero, so the plasmon can be many eV wide, and another zero could have counted. Its energy hasn't been tested against measurement."], "caution": "The crystal's structure or ground state is in some doubt; see the notes after the results.", "values": {"unscreened_plasma_energy_of_free_electrons_eV": 3.76, "least_unscreened_plasma_energy_over_polarisations_eV": 3.6, "polarisation_of_plasmon_and_onset": "none, as they are those of the mean ε", "lowest_plasmon_eV": 12.22, "interband_onset_eV": null, "reflectance_percent": {"450 nm": 53, "550 nm": 54, "633 nm": 51, "650 nm": 50}, "permittivity_at_633_nm": {"ε1": 14, "ε2": 22}, "interband_ε2": {"0.5 eV": 27, "0.75 eV": 16, "1 eV": 13, "1.25 eV": 15, "1.5 eV": 13, "2 eV": 23, "3 eV": 13, "5 eV": 7.5}, "colour_CIELAB": {"L*": 78, "a*": -1, "b*": 1, "C*": 1}, "sunlight_absorbed_by_an_opaque_piece_percent": 49, "daylight_through_a_10_nm_film_percent": 18, "width_of_hyperbolic_range_eV": 0.0, "absorption_of_a_small_sphere_in_water_um2_per_um3": {"400 to 700 nm": 13, "700 to 1350 nm": 5.6}, "mean_interband_ε2_from_800_to_2500_nm": 16}, "structure": {"cell": {"a": 5.136, "c": 5.435}, "sites": [["La", "1a", 0, 0, 0], ["Ir", "1b", 0, 0, 0.5], ["In", "2e", 0, 0.5, 0.5], ["Bi", "1c", 0.5, 0.5, 0]], "relaxed_in": "r²SCAN+rVV10", "starting_structure": "a calculated one from the Alexandria database"}, "ground_state": {"method": "r²SCAN+rVV10", "program": "dft", "energy_above_hull_meV_per_atom": 134, "magnetic_order": "none"}, "notes_on_the_results": {"notes": ["The free electrons' plasma energy is 3.76 eV (3.8 across c and 3.6 along c). The mean ε₁ first rises through zero at 0.92 eV, but with an ε₂ of 15 that is too damped to count as a plasmon. The lowest zero that is sharp, or has little loss, is the plasmon at 12.22 eV.", "Up to 8 eV, the mean ε₂ of the transitions between bands has a local peak of 25 at 2.2 eV. It is already over 1 at 0.3 eV, the lowest energy that is looked at, so no onset is given. A clear window, in which it stays under 1 just above the plasmon, is looked for only where the plasmon lies under 5 eV.", "At 633 nm, depending on the polarisation, it reflects 48% across c and 56% along c, a contrast of 8 points.", "Between 0.5 and 5 eV, a small sphere of it in water absorbs with its most prominent peak at 0.86 eV, where its cross-section for each volume is 7.4 μm² per μm³ and ε is −1.6 + 6.5i for the polarisation that absorbs most. By 5 eV that cross-section has risen further, to 70. The sphere's plasmon needs ε₁ near −3.5 and a small ε₂.", "From 2.48 eV to 3.47 eV, ε₁ is negative for one polarisation and positive for another, and that is the widest of several such stretches. But to count as hyperbolic it has to be larger in size than ε₂ in both, and no such range is 0.05 eV wide. Within that stretch it comes nearest at 2.64 eV, where ε is 3.7 + 13i across c and −11 + 29i along c.", "The remaining notes are on the crystal's structure and ground state.", "Spin–orbit coupling takes the ground state's density of states at the Fermi level from 0.62 to 0.87 per eV per atom. So large a change may come from a sharp peak, and is then unreliable."]}, "run_times": {"this_property": ["r²SCAN+rVV10 single point with independent-particle optics (5 atoms, 392 k-points, 196-point k-mesh for the optics, 93 bands, k·p interpolation between the k-points): 52 s on 4 vCPUs (AMD EPYC)."]}}